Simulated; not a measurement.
{"formula": "Li2PbUSe4", "space_group": "P2/m", "property": "relaxed structure and formation energy", "method": {"name": "r²SCAN", "program": "dft", "known_error": "On compounds of Pa to Cm in our tests, with or without rVV10, it missed over 50 measured formation enthalpies by 0.07 to 0.08 eV per atom and 147 volumes by 2.2% on average. Its competing phases and elements may have used any of our builds. Put on one zero, their energies agreed within 0.13 meV per atom in nine of ten, but about one magnetic run in fifty ended in another state."}, "notes": ["A learned potential took the relaxation's first steps, and DFT finished it. No distortion of lower symmetry was looked for, except any that an order of spins or orbitals brings, so the crystal may be unstable against one.", "The hull is built from a list of measured and predicted phases of these elements, in the same method. Most of those were relaxed by a learned potential and then loosely by DFT, which in a few left the potential's cell as it was.", "In our tests the cohesive energies of Th to Cm missed by up to 1 eV per atom.", "Without spin–orbit coupling, which lowers free atoms of Tl, Pb, Bi and Po, the cohesive energy is too high.", "A label such as Li1 counts that element's sites, in the structure's order.", "The formation energy is relative to bcc Li, fcc Pb, α-U and trigonal Se.", "Our list of phases has no other structure of this formula, so none was compared.", "A partly filled 5f shell has several states in r²SCAN, and a calculation can end in one that is up to 0.1 eV per atom above the lowest, with another gap and another ranking of the magnetic orders.", "The moments on uranium are the spins alone, without the orbital moment, which opposes the spin and is usually as large or larger. The real moments on uranium, and their order, may be quite different, or they may vanish.", "Uranium has no stable isotope, so this crystal is radioactive.", "r²SCAN can choose the wrong magnetic order, or give one to a crystal that really has none."], "caution": "Some of these results are doubtful; see the notes after them.", "values": {"formation_energy_eV_per_atom": -1.287, "energy_above_hull_meV_per_atom": 29, "cohesive_energy_eV_per_atom": 3.98, "band_gap_eV": 0.59, "gap_is_direct": false, "least_direct_gap_eV": 0.8, "density_g_per_cm3": 6.46, "volume_Å3_per_atom": 24.89, "magnetic_order": "antiferromagnetic", "kind_of_order_is_decided_in_this_method": false, "net_moment_μB_per_formula_unit": 0.0, "dimensions_of_bonding": 3, "is_polar": false, "nearest_neighbours_Å": {"U–Se": 2.79, "Li–Se": 2.81, "Pb–Se": 3.03}, "neighbours": {"Li1": "6 Se (4 at 2.93 and 2 at 3.09 Å) [LiSe₆ octahedron, angles 84 to 96°]", "Li2": "6 Se (4 at 2.81 and 2 at 2.85 Å) [LiSe₆ octahedron, angles 84 to 96°]", "Pb": "6 Se at 3.03 Å [PbSe₆ octahedron, angles 84 to 96°]", "U": "6 Se (2 at 2.79 and 4 at 2.90 Å) [USe₆ octahedron]", "Se1": "1 U at 2.79 Å, 3 Li (2 at 2.81 and 1 at 3.09 Å) and 2 Pb at 3.03 Å", "Se2": "3 Li (1 at 2.85 and 2 at 2.93 Å), 2 U at 2.90 Å and 1 Pb at 3.03 Å"}, "lowest_mixture_of_other_formulas": [{"formula": "Li2USe3", "space_group": "C2/m", "share_of_atoms": 0.75, "formation_energy_eV_per_atom": -1.53, "structure_is_by_analogy": true}, {"formula": "PbSe", "space_group": "Fm-3m", "share_of_atoms": 0.25, "formation_energy_eV_per_atom": -0.676, "structure_is_from": "the Materials Project"}], "energy_above_that_mixture_meV_per_atom": 29}, "structure": {"cell": {"a": 6.918, "b": 4.175, "c": 7.37, "beta": 110.68}, "sites": [["Li", "1a", 0, 0, 0], ["Li", "1f", 0, 0.5, 0.5], ["Pb", "1e", 0.5, 0.5, 0], ["U", "1g", 0.5, 0, 0.5], ["Se", "2m", 0.2441, 0, 0.7201], ["Se", "2n", 0.244, 0.5, 0.2594]], "relaxed_in": "r²SCAN", "before_relaxation": {"source": "a calculated one from the Alexandria database", "space_group": "P2/m", "cell": {"a": 6.914, "b": 4.137, "c": 7.397, "beta": 110.65}, "sites": [["Li", "1a", 0, 0, 0], ["Li", "1f", 0, 0.5, 0.5], ["Pb", "1e", 0.5, 0.5, 0], ["U", "1g", 0.5, 0, 0.5], ["Se", "2m", 0.241, 0, 0.718], ["Se", "2n", 0.2435, 0.5, 0.2607]]}}, "notes_on_the_results": {"notes": ["Through its 6 Se, Li1 shares edges with 6 Li, 4 Pb and 2 U, and corners with 6 U. Through its 6 Se, Li2 shares edges with 6 Li, 2 Pb and 4 U, and corners with 6 Pb. Through its 6 Se, Pb shares edges with 6 Li, 2 Pb and 4 U, and corners with 6 Li. Through its 6 Se, U shares edges with 6 Li, 4 Pb and 2 U, and corners with 6 Li.", "The magnetic order is undecided, since the lowest states are too close to rank with confidence.", "The gap depends on the order: in r²SCAN and on the same k-points, another state, with a net moment of 2.0 μB per formula unit, has a gap that is 0.05 eV narrower.", "Its gap is called direct or indirect in the zone of the magnetic cell, which is twice as large as the crystal's primitive cell and folds its bands. r²SCAN puts the filled 5f levels of uranium too high and the empty ones too low, so the real gap may be much wider than r²SCAN's. The calculation leaves out spin–orbit coupling, which may narrow or close its gap. In our tests on 186 insulators with lead, it took 0.3 eV off the gap in the median, and up to 1.4.", "Its bands and formation energy have no values with spin–orbit coupling, since the further runs for that didn't find the crystal's gap again, even without the coupling. Those runs have no gap, with the coupling or without it."]}, "run_times": {"relaxation_and_ground_state": ["The learned potential PET-OMat, first guess at the structure, which DFT may not use (8 atoms): 8 s on 4 vCPUs (AMD EPYC).", "r²SCAN single point, 7 runs (8 atoms): from 15 s (96 k-points, light settings) to 50 s (120 k-points, spin-polarised, light settings) on 4 vCPUs (Intel Xeon), summing to 4.0 min.", "r²SCAN single point, 15 runs (spin-polarised): from 12 s (16 atoms, 48 k-points, light settings) to 2.0 min (32 atoms, 60 k-points) on 16 vCPUs (Intel Xeon), summing to 7.9 min.", "r²SCAN relaxation, 3 runs (spin-polarised): from 1.9 min (8 atoms, 96 k-points, 6 steps) to 7.0 min (32 atoms, 30 k-points, 2 steps) on 16 vCPUs (Intel Xeon), summing to 13 min.", "r²SCAN relaxation (32 atoms, 30 k-points, spin-polarised, 2 steps): 7.3 min on 32 vCPUs (Intel Xeon).", "r²SCAN single point (8 atoms, 120 k-points, spin-polarised, light settings): 85 s on 4 vCPUs (Intel Xeon).", "r²SCAN single point (32 atoms, 60 k-points, spin-polarised): 17 min on 32 vCPUs (Intel Xeon).", "r²SCAN single point (32 atoms, 60 k-points, spin-polarised): 20 min on 16 vCPUs (Intel Xeon).", "r²SCAN single point with band energies, 3 runs (16 atoms, spin-polarised): from 22 s (36 k-points, bands at 11 k-points) to 48 s (100 k-points, bands at 111 k-points) on 16 vCPUs (Intel Xeon), summing to 1.9 min.", "r²SCAN+SOC single point with band energies (16 atoms, 36 k-points, bands at 11 k-points): 79 s on 16 vCPUs (Intel Xeon).", "Together these used 25 vCPU-hours."]}}